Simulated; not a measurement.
{"formula": "Y6MgS8", "space_group": "Fm-3m", "property": "optical response and colour of a metal", "method": {"name": "r²SCAN", "program": "dft", "known_error": "In our tests on 21 metals, its reflectance near 633 nm missed the measured one by 4 percentage points in the median, but by 19 to 28 in copper, TiN and AuAl₂, and in an earlier test by 38 in VN."}, "notes": ["The spectrum is that of independent particles, without local fields or spin–orbit coupling. The free electrons' damping isn't calculated, but taken as 0.1 eV. The transitions between bands are smeared by 0.1 eV, and their lifetimes, which would smooth peaks and dips, are left out.", "A reflectance is a flat surface's at normal incidence, and the colour is that of its mirror reflection in daylight. They and ε are means over polarisations. The film is free-standing and has that mean ε, and the sunlight is AM1.5G. The sphere is far smaller than the wavelength, and a value for a range is a mean over photon energy. The dip is the lowest clear local minimum from 390 to 750 nm, and its place is only rough.", "The lowest plasmon is taken as the first energy at which ε₁ rises through zero with an ε₂ under 2, or under 5 if that zero is sharp. The strongest peak of energy loss can lie far higher."], "structure": {"cell": {"a": 10.99}, "sites": [["Y", "24d", 0, 0.25, 0.25], ["Mg", "4a", 0, 0, 0], ["S", "8c", 0.25, 0.25, 0.25], ["S", "24e", 0.2405, 0, 0]], "relaxed_in": "r²SCAN", "starting_structure": "a calculated one from the Alexandria database"}, "values": {"unscreened_plasma_energy_of_free_electrons_eV": 4.79, "lowest_plasmon_eV": 2.25, "interband_onset_eV": null, "width_of_clear_window_above_plasmon_eV": 0.0, "reflectance_percent": {"450 nm": 4, "550 nm": 17, "633 nm": 46, "650 nm": 49}, "permittivity_at_633_nm": {"ε1": -1.8, "ε2": 2.1}, "dip_in_reflectance": {"wavelength_nm": 460, "reflectance_percent": 4}, "interband_ε2": {"0.5 eV": 1.4, "0.75 eV": 0.66, "1 eV": 0.37, "1.25 eV": 0.48, "1.5 eV": 2.2, "2 eV": 1.7, "3 eV": 0.34, "5 eV": 6.5}, "plasmonic_quality_−ε1/ε2_at_633_nm": 0.85, "colour_CIELAB": {"L*": 53, "a*": 27, "b*": 49, "C*": 56}, "sunlight_absorbed_by_an_opaque_piece_percent": 49, "daylight_through_a_10_nm_film_percent": 85, "absorption_of_a_small_sphere_in_water_um2_per_um3": {"400 to 700 nm": 23, "700 to 1350 nm": 27}, "mean_interband_ε2_from_800_to_2500_nm": 0.83}, "ground_state": {"method": "r²SCAN", "program": "dft", "energy_above_hull_meV_per_atom": 0, "magnetic_order": "none"}, "notes_on_the_results": {"notes": ["With the transitions between bands, the lowest plasmon lies at 2.25 eV, where the mean ε₁ rises through zero and ε₂, with the free electrons' part, is 1.4.", "Up to 8 eV, the mean ε₂ of the transitions between bands has a local peak of 3.5 at 1.7 eV. It is already over 1 at 0.3 eV, the lowest energy that is looked at, so no onset is given. But it falls under 1 higher up. Counting only energies below 5 eV, it stays there longest from 2.42 eV, and that stretch ends at 4.16 eV. It is over 1 at the plasmon, so no clear window, in which it would stay under 1, opens there.", "Between 0.5 and 5 eV, a small sphere of it in water absorbs with its most prominent peak at 1.88 eV, where its cross-section for each volume is 66 μm² per μm³ and ε is −2.4 + 2.6i. The sphere's plasmon needs ε₁ near −3.5 and a small ε₂."]}, "run_times": {"this_property": ["r²SCAN single point with independent-particle optics (15 atoms, 6×6×6 k-mesh, 187 bands, k·p interpolation between the k-points): 72 s on 4 vCPUs (AMD EPYC)."]}}